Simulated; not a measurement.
{"material": "amorphous SiO₂/largely crystalline HfO₂ with an oxide layer of 75% Zr and 25% Pm", "family": "dipole layers between amorphous silica and largely crystalline hafnia", "design": {"dopant": "Zr", "codopant": "Pm", "share": 25}, "added_cations_1e14_per_cm2": {"Pm": 1.81, "Zr": 5.44}, "method": "Learned potentials made this structure. NEP89 quenched the two films, and PET-MAD relaxed them, and then, with every mass set to 25 u, melted the middle of the stack at 5000 K, held it at 3200 K for 4.5 ps, cooled it to 1400 K in 9 ps and then to 100 K, and relaxed it. r²SCAN in our DFT code at 500 eV (PAW, Γ point, dipole correction) then relaxed it for up to 12 steps, towards 0.12 eV/Å. Atoms tagged 0 stayed where the potentials put them, and those tagged 2 moved as one body. The undoped stacks' and crystalline oxides' values were calculated beforehand in our DFT code, with the same PAW files. A threshold shift is the vacuum step of a blank, which is the same stack with a layer of HfO₂, less this stack's. The learned potential is poor for open 4f shells, so it melted La in place of Pm, and only the DFT relaxation tells the two apart. There Pm is trivalent, with its 4f electrons held in the core, so their levels are left out of the gap.", "check_against_measurements": "This method missed its check: for six elements, differences between mean shifts were 0.32 V off, where 0.25 was allowed and predicting no change gives 0.44. That supports a large change's direction, and not its size. The other quantities are unchecked. No measured shift was compared for Pm. No measured shift was compared for Zr.", "limits": "There is no silicon channel, gate metal or fixed charge, and the layer was put at the interface by hand. The potentials have no explicit long-range electrostatics. PET-MAD's energies favour large dipoles more than r²SCAN's do, so it probably exaggerates differences between layers. The slab's free faces can set its gap. The melt's height is fixed by an assumed volume for each oxide, which the added thickness mostly repeats.", "note": "This is one small glass. Its step scatters from glass to glass by 0.6 to 1.2 V, depending on the layer, so only the mean of many is a prediction. A state's shares are as our DFT code divides it among the atoms, and another division would give other shares.", "caution": "Some of these results are doubtful; see the notes after them.", "zero_of_the_shifts": "The blank only adds HfO₂ to HfO₂, which should shift nothing, yet its vacuum step lies 0.26 ± 0.05 V from that of the stack with no layer, for an unknown cause. So the zero of these shifts is unsure by about that much, and those from the blank were mostly more negative than the measured ones. This layer's mean shift is negative from the blank and positive from the stack with no layer, so the calculation doesn't show which way it moves a threshold.", "threshold_shift_of_all_cells_V": {"mean": -0.224, "standard_error": 0.069, "cells": 126, "mean_from_the_stack_with_no_layer": 0.037}, "r2SCAN": {"vacuum_step_hafnia_less_silica_eV": -1.422, "slab_gap_eV": 3.967, "highest_filled_state_shares": {"Si": 0.0, "O": 0.94, "Hf": 0.05, "Pm": 0.0, "Zr": 0.01}, "lowest_empty_state_shares": {"Si": 0.0, "O": 0.37, "Hf": 0.07, "Pm": 0.02, "Zr": 0.54}, "threshold_shift_V": -0.373, "largest_force_left_eV_per_angstrom": 0.111, "dopants": {"Pm": {"effective_coordination_number": 4.46, "oxygen_bond_angstrom": 2.301, "share_of_its_oxygens_on_Si": 0.2, "share_of_its_oxygens_on_Hf": 0.5}, "Zr": {"effective_coordination_number": 4.31, "oxygen_bond_angstrom": 2.018, "share_of_its_oxygens_on_Si": 0.33, "share_of_its_oxygens_on_Hf": 0.38}}, "Si_O_Si_bridges": 44, "oxygens_on_one_Si": 8, "O_O_bonds": 0}, "structure_from_the_learned_potentials": {"cell_angstrom": [10.5, 10.5, 29.0], "elements": "Si O O Si O O Si O O O O O O O O O O O Si Si O Si O O O O Si Si O O Si O O Si Si O Si O Si Si O O O O Si Si O O O O O O O Si Si O O O Si Si Si O O Si O O O Si O O O Si O O O O Hf O O O O Hf O O O O Hf O O O O O O Hf O Hf O O Hf O O O O Hf Hf Hf Hf Hf O Hf Hf Hf Hf O Hf Hf Hf O Hf O O O O Hf O Hf O O O O O O O O O O Hf O O Hf O Hf O O Pm Zr O Zr O O O O O O O O Zr O Pm O O Zr O O O Zr Zr", "tags": "00100110100011011001000010011011101100100111100001101101110010010111010111121121111211222212122221221222112121112122112211122111221212221122211211111111111111111111111", "positions_angstrom": [[9.808, 4.388, 6.047], [6.827, 3.411, 7.841], [9.645, 6.511, 12.235], [0.954, 9.727, 6.495], [6.502, 7.398, 5.499], [4.88, 6.795, 9.986], [2.913, 4.434, 9.223], [2.878, 5.903, 8.403], [8.688, 7.589, 9.863], [0.759, 0.532, 5.509], [5.803, 4.938, 6.051], [9.678, 7.114, 7.502], [5.878, 3.362, 13.058], [4.686, 1.545, 11.755], [9.866, 4.404, 7.662], [3.307, 8.545, 9.127], [0.285, 1.592, 14.212], [4.779, 7.23, 7.336], [6.358, 0.833, 6.483], [8.835, 1.39, 10.68], [8.28, 4.0, 5.653], [10.03, 7.358, 5.939], [0.396, 3.266, 5.554], [7.738, 0.859, 7.381], [6.204, 4.05, 10.407], [0.888, 8.255, 5.813], [6.811, 3.658, 6.244], [9.633, 7.82, 11.217], [9.881, 1.258, 11.929], [4.859, 0.7, 7.199], [10.314, 3.874, 9.128], [2.714, 9.703, 11.384], [7.354, 1.18, 11.339], [3.263, 0.778, 7.633], [5.787, 3.271, 9.057], [3.117, 7.172, 11.931], [3.914, 7.117, 8.679], [10.159, 9.804, 7.517], [5.803, 0.934, 10.785], [6.037, 6.415, 6.694], [4.265, 3.652, 8.66], [10.368, 3.847, 12.741], [5.876, 1.711, 9.383], [1.449, 3.698, 9.024], [4.724, 7.001, 11.602], [0.844, 1.93, 6.359], [7.196, 6.24, 7.852], [6.655, 10.052, 5.502], [10.175, 5.834, 5.373], [3.181, 4.45, 10.822], [10.056, 4.999, 10.286], [2.39, 1.992, 6.922], [0.728, 8.053, 10.915], [3.619, 9.85, 10.054], [7.415, 8.677, 5.896], [9.111, 9.026, 12.167], [9.328, 2.724, 9.858], [3.179, 0.703, 9.248], [9.21, 0.554, 8.028], [8.287, 7.394, 8.271], [0.408, 2.265, 12.739], [6.299, 2.237, 5.638], [8.869, 8.301, 5.251], [1.982, 8.355, 11.935], [10.222, 1.77, 7.559], [8.002, 4.574, 12.148], [5.225, 9.959, 10.377], [6.415, 4.417, 11.969], [7.6, 8.695, 7.538], [9.048, 0.228, 9.592], [2.43, 9.941, 7.163], [9.54, 4.958, 11.824], [7.72, 3.106, 18.384], [3.276, 3.914, 14.092], [6.213, 5.551, 19.98], [6.194, 9.075, 23.737], [6.21, 4.489, 18.098], [4.423, 5.747, 17.988], [2.696, 9.078, 23.739], [1.039, 5.126, 18.363], [6.079, 9.308, 15.638], [9.678, 9.355, 18.345], [9.708, 2.735, 19.946], [4.441, 6.672, 21.735], [9.634, 5.506, 20.052], [5.541, 8.145, 12.402], [4.439, 2.674, 23.311], [9.692, 6.636, 23.696], [0.943, 9.397, 21.926], [2.693, 3.823, 23.749], [4.848, 3.298, 18.964], [6.19, 1.382, 23.682], [2.965, 3.744, 16.748], [2.693, 0.012, 22.206], [0.935, 1.427, 21.726], [6.195, 0.013, 22.209], [4.439, 1.422, 21.725], [4.708, 8.603, 18.129], [9.694, 0.016, 22.212], [9.694, 9.08, 23.744], [7.948, 5.685, 18.025], [4.444, 9.395, 21.92], [7.943, 1.426, 21.73], [4.444, 7.928, 23.316], [0.83, 1.526, 19.472], [8.05, 1.493, 19.599], [0.94, 2.674, 23.316], [2.94, 4.318, 18.639], [6.188, 3.823, 23.739], [0.898, 6.763, 19.553], [7.865, 7.007, 19.658], [9.615, 4.169, 18.445], [7.946, 7.929, 23.316], [6.296, 8.1, 20.001], [6.191, 5.263, 22.215], [2.691, 5.264, 22.221], [4.568, 7.137, 19.568], [2.772, 5.646, 20.16], [0.943, 7.931, 23.321], [9.691, 1.384, 23.686], [8.09, 0.181, 18.041], [2.676, 0.208, 20.045], [6.166, 1.366, 16.51], [9.693, 5.266, 22.222], [7.946, 6.675, 21.734], [2.859, 9.549, 18.133], [9.678, 0.201, 20.037], [6.172, 0.689, 19.945], [7.944, 4.149, 21.929], [7.947, 9.397, 21.924], [9.715, 8.055, 19.856], [2.693, 6.636, 23.692], [0.362, 2.651, 17.735], [2.689, 1.381, 23.677], [0.942, 4.15, 21.934], [6.196, 6.633, 23.686], [6.115, 10.102, 17.404], [0.904, 10.443, 18.102], [4.438, 4.146, 21.924], [7.941, 2.677, 23.316], [9.69, 3.826, 23.748], [4.285, 1.521, 19.656], [2.486, 2.695, 19.692], [0.939, 6.677, 21.738], [7.076, 2.354, 14.947], [1.401, 7.824, 15.395], [2.554, 9.068, 16.247], [4.009, 5.071, 15.544], [7.565, 6.769, 14.931], [9.62, 4.867, 16.352], [1.926, 5.936, 15.482], [8.061, 8.154, 17.741], [9.891, 8.481, 15.221], [4.462, 6.893, 14.934], [1.399, 8.625, 13.436], [5.858, 4.329, 16.125], [3.654, 3.176, 12.284], [1.892, 2.25, 12.188], [0.98, 3.635, 15.635], [0.27, 7.643, 17.514], [4.221, 0.543, 17.926], [8.863, 6.813, 16.365], [8.19, 0.387, 14.354], [5.406, 5.662, 12.277], [2.547, 7.982, 19.386], [6.011, 7.865, 14.354], [9.727, 10.03, 13.79]]}, "structure_after_r2SCAN": {"cell_angstrom": [10.5, 10.5, 29.0], "elements": "Si O O Si O O Si O O O O O O O O O O O Si Si O Si O O O O Si Si O O Si O O Si Si O Si O Si Si O O O O Si Si O O O O O O O Si Si O O O Si Si Si O O Si O O O Si O O O Si O O O O Hf O O O O Hf O O O O Hf O O O O O O Hf O Hf O O Hf O O O O Hf Hf Hf Hf Hf O Hf Hf Hf Hf O Hf Hf Hf O Hf O O O O Hf O Hf O O O O O O O O O O Hf O O Hf O Hf O O Pm Zr O Zr O O O O O O O O Zr O Pm O O Zr O O O Zr Zr", "tags": "00100110100011011001000010011011101100100111100001101101110010010111010111121121111211222212122221221222112121112122112211122111221212221122211211111111111111111111111", "positions_angstrom": [[9.808, 4.388, 6.047], [6.827, 3.411, 7.841], [9.588, 6.588, 12.215], [0.954, 9.727, 6.495], [6.502, 7.398, 5.499], [4.874, 6.786, 9.964], [2.916, 4.445, 9.216], [2.878, 5.903, 8.403], [8.634, 7.61, 9.86], [0.759, 0.532, 5.509], [5.803, 4.938, 6.051], [9.678, 7.114, 7.502], [5.783, 3.458, 12.971], [4.69, 1.459, 11.809], [9.866, 4.404, 7.662], [3.302, 8.548, 9.106], [0.361, 1.755, 14.143], [4.779, 7.23, 7.336], [6.358, 0.833, 6.483], [8.813, 1.421, 10.651], [8.28, 4.0, 5.653], [10.03, 7.358, 5.939], [0.396, 3.266, 5.554], [7.738, 0.859, 7.381], [6.211, 4.172, 10.364], [0.888, 8.255, 5.813], [6.811, 3.658, 6.244], [9.571, 7.906, 11.201], [9.837, 1.333, 11.919], [4.859, 0.7, 7.199], [10.308, 3.902, 9.132], [2.71, 9.71, 11.338], [7.347, 1.183, 11.311], [3.263, 0.778, 7.633], [5.79, 3.319, 9.061], [3.009, 7.157, 11.828], [3.914, 7.117, 8.679], [10.159, 9.804, 7.517], [5.794, 0.928, 10.782], [6.037, 6.415, 6.694], [4.265, 3.652, 8.66], [10.377, 3.94, 12.708], [5.853, 1.774, 9.422], [1.443, 3.722, 9.046], [4.634, 7.056, 11.552], [0.844, 1.93, 6.359], [7.196, 6.24, 7.852], [6.655, 10.052, 5.502], [10.175, 5.834, 5.373], [3.23, 4.473, 10.805], [10.014, 5.04, 10.267], [2.39, 1.992, 6.922], [0.654, 8.108, 10.829], [3.625, 9.859, 10.02], [7.415, 8.677, 5.896], [9.033, 9.132, 12.112], [9.307, 2.753, 9.835], [3.165, 0.722, 9.241], [9.21, 0.554, 8.028], [8.287, 7.394, 8.271], [0.411, 2.355, 12.648], [6.299, 2.237, 5.638], [8.869, 8.301, 5.251], [1.913, 8.385, 11.844], [10.222, 1.77, 7.559], [7.981, 4.595, 12.157], [5.237, 9.981, 10.271], [6.381, 4.529, 11.93], [7.6, 8.695, 7.538], [9.059, 0.242, 9.593], [2.43, 9.941, 7.163], [9.504, 5.035, 11.806], [7.492, 3.297, 18.051], [3.082, 3.968, 13.896], [5.986, 5.79, 19.686], [5.954, 9.338, 23.436], [5.995, 4.707, 17.844], [4.21, 5.953, 17.684], [2.456, 9.341, 23.438], [0.818, 5.301, 18.095], [5.951, 9.473, 15.432], [9.454, 9.566, 18.058], [9.476, 2.961, 19.648], [4.201, 6.935, 21.433], [9.399, 5.741, 19.75], [5.327, 8.32, 12.27], [4.199, 2.937, 23.01], [9.452, 6.899, 23.394], [0.703, 9.66, 21.624], [2.453, 4.086, 23.447], [4.636, 3.529, 18.719], [5.95, 1.644, 23.38], [2.763, 3.898, 16.518], [2.453, 0.275, 21.904], [0.695, 1.689, 21.424], [5.955, 0.276, 21.907], [4.199, 1.685, 21.424], [4.462, 8.831, 17.851], [9.454, 0.279, 21.91], [9.454, 9.343, 23.442], [7.744, 5.87, 17.736], [4.204, 9.658, 21.618], [7.703, 1.688, 21.428], [4.204, 8.191, 23.014], [0.6, 1.742, 19.169], [7.816, 1.71, 19.296], [0.7, 2.937, 23.014], [2.733, 4.538, 18.381], [5.948, 4.086, 23.437], [0.675, 6.981, 19.25], [7.651, 7.235, 19.358], [9.395, 4.374, 18.159], [7.706, 8.192, 23.015], [6.08, 8.331, 19.672], [5.951, 5.526, 21.913], [2.452, 5.527, 21.92], [4.336, 7.371, 19.266], [2.55, 5.894, 19.863], [0.704, 8.193, 23.019], [9.451, 1.647, 23.385], [7.858, 0.371, 17.769], [2.425, 0.447, 19.752], [5.896, 1.555, 16.249], [9.453, 5.529, 21.921], [7.706, 6.937, 21.432], [2.621, 9.776, 17.862], [9.445, 0.437, 19.734], [5.934, 0.919, 19.636], [7.704, 4.411, 21.627], [7.707, 9.66, 21.622], [9.499, 8.294, 19.583], [2.453, 6.898, 23.39], [0.126, 2.834, 17.433], [2.449, 1.644, 23.375], [0.702, 4.413, 21.632], [5.956, 6.896, 23.385], [5.875, 10.337, 17.161], [0.666, 10.641, 17.807], [4.198, 4.408, 21.622], [7.701, 2.94, 23.014], [9.45, 4.088, 23.446], [4.044, 1.75, 19.359], [2.25, 2.92, 19.404], [0.699, 6.94, 21.436], [6.94, 2.641, 14.846], [1.228, 7.934, 15.243], [2.359, 9.25, 15.988], [3.805, 5.205, 15.306], [7.379, 6.884, 14.683], [9.414, 5.012, 16.05], [1.747, 6.033, 15.257], [7.889, 8.322, 17.46], [9.716, 8.672, 15.066], [4.257, 7.052, 14.769], [1.289, 8.687, 13.311], [5.676, 4.498, 15.874], [3.593, 3.108, 12.206], [1.814, 2.259, 11.931], [0.8, 3.819, 15.44], [0.096, 7.788, 17.282], [3.959, 0.772, 17.644], [8.673, 6.974, 16.098], [8.175, 0.75, 14.288], [5.465, 5.832, 12.279], [2.317, 8.216, 19.118], [5.82, 8.009, 14.194], [9.616, 10.245, 13.702]]}, "notes_on_the_results": {"known_limit": "Where our DFT code holds a lanthanide's 4f shell in the core, it uses pslibrary's PAW files with an added f projector. That projector was set by agreement with VASP, so a repeat in VASP isn't wholly independent. "}, "run_times": ["melt and quench of 2 cells with the learned potential PET-MAD, 64 runs (167 atoms): 2,367 to 5,759 s each on 4 vCPUs (AMD EPYC, Intel Xeon).", "r²SCAN relaxation in our DFT code, 127 runs (167 atoms): 127 to 958 s each on 16 vCPUs (AMD EPYC, Intel Xeon).", "HSE06 single point in our DFT code, 4 runs (167 atoms): 510 to 1,216 s each on 16 vCPUs (AMD EPYC, Intel Xeon)."]}